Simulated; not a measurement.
{"formula": "BaSrSb", "space_group": "P4/nmm", "property": "Mössbauer parameters", "of": {"nucleus": "121Sb"}, "method": {"name": "r²SCAN+rVV10", "program": "dft", "known_error": "In our tests its isomer shifts missed 16 measured ones by 0.5 mm/s on average, and its quadrupole couplings missed 83 measured ones of various elements, three of them Sb's, by 10% in the median."}, "notes": ["The parameters are for atoms at rest. Velocities are for the γ ray of 37.13 keV. The coupling is eQVzz, for the ground level's tabulated quadrupole moment Q of −543 mb (Stone, IAEA, INDC(NDS)-0833, 2021).", "The hyperfine field rests on the calculated magnetic order, leaves out its orbital and dipolar parts, and isn't given as a value. At Sb in Pd₂MnSb it was 15% too large (Phys. Rev. C 13, OSTI 7362589).", "The isomer shift is against InSb, from the density at the nucleus by a straight line that is fitted to the measured shifts of 16 sites. In our tests that line put InSb itself at +0.47 mm/s, and not at zero. How well it ranks similar crystals hasn't been tested.", "Spin–orbit coupling is left out, which can move the gradients at and beside Sb. In our tests it moved some heavy elements' by next to nothing, and Bi's in Bi₂Se₃ by over half.", "The gradients are those of the magnetic state, whose order, uneven filling of the orbitals or slight distortion can give a site a gradient or an asymmetry that the structure's symmetry forbids."], "caution": "The crystal's structure or ground state is in some doubt; see the notes after the results.", "structure": {"origin_choice": 2, "cell": {"a": 5.062, "c": 9.386}, "sites": [["Ba", "2c", 0.25, 0.25, 0.356], ["Sr", "2a", 0.75, 0.25, 0], ["Sb", "2c", 0.25, 0.25, 0.7424]], "relaxed_in": "r²SCAN+rVV10", "starting_structure": "a calculated one from the Alexandria database"}, "values": {"sites": {"Sb": {"isomer_shift_mm_per_s": 1.21, "quadrupole_coupling_mm_per_s": -1.14, "Vzz_1e21_V_per_m2": 2.6, "asymmetry": 0, "Vzz_axis": "along c (towards a neighbouring Ba)", "contact_hyperfine_field_T": null}}}, "ground_state": {"method": "r²SCAN+rVV10", "program": "dft", "energy_above_hull_meV_per_atom": 51, "magnetic_order": "antiferromagnetic", "kind_of_order_is_decided_in_this_method": false}, "notes_on_the_results": {"notes": ["At Sb the calculation gives a contact hyperfine field of size 6.3 T.", "By Löwdin's projections, Sb's valence shell holds 1.51 s and 3.97 p electrons, of which the p orbital along the axis of Vzz holds 1.32 electrons, and the two across it 1.33 each on average. These counts move charge from anions to cations, so they compare only between sites with like neighbours, and to about 0.03 electron. In our tests an imbalance of under 0.2 electron followed the gradient poorly. In a few test crystals an s electron was worth about −19 mm/s of shift, and a p electron +1.", "The remaining notes are on the crystal's structure and ground state.", "The crystal lies 51 meV per atom above another structure of this formula, one from our own calculations in space group I4/mmm.", "The magnetic order is undecided, since the lowest states are too close to rank with confidence. DFT often gives a metal weak moments that the real one lacks, so this one's may not be real.", "The ground state's bands, in r²SCAN+rVV10, touch or overlap only slightly, and that functional can close a real gap."]}, "run_times": {"this_property": ["r²SCAN+rVV10 single point with electric field gradients, 2 runs (12 atoms, spin-polarised): 31 s (196 k-points) and 46 s (392 k-points) on 16 vCPUs (AMD EPYC).", "r²SCAN+rVV10 single point (12 atoms, 196 k-points, spin-polarised): 32 s on 16 vCPUs (AMD EPYC).", "Together these used 29 vCPU-minutes."]}}